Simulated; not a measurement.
{"formula": "Lu2Si2O7", "space_group": "C2/m", "property": "barrier to an ion's migration", "of": {"ion": "Lu", "charge": 3, "mechanism": "vacancy", "path": "the easiest"}, "method": {"name": "HSE06 in a supercell, on paths from nudged elastic bands in the learned potential PET-MAD", "program": "The DFT code, with UPET 0.3.1 and ASE 3.30 for the paths", "known_error": "In our tests on 21 barriers of charged defects in insulators, nearly all of them vacancies, HSE06 missed the measured one by 0.16 eV on average and was too low in 17, where r²SCAN missed by 0.13 eV; none of those had a charge of over 2, for which supercells err more."}, "notes": ["The barrier is the least energy, above the lowest form of one isolated vacancy, at which the hops that were found join into an endless path. The energy to make the vacancy, its binding to other defects, and zero-point motion are left out.", "The potential's own values and the size corrections come from structures that the learned potential PET-MAD relaxed and DFT didn't. The potential was trained on r²SCAN, and has no notion of charge.", "Each energy has its own size correction, for the strain between the defect and its periodic copies, which the potential finds in a cell of 275 atoms. By a sum over point charges, the charge's interaction with its copies makes the barrier too high by about 3.7 eV divided by the static permittivity, which wasn't calculated.", "HSE06 samples the supercell's whole zone with one special k-point.", "Fixed settings of the search for hops, unless a run says otherwise: BFGS relaxes the defect's forms to 0.015 eV/Å or for 150 steps, whichever comes first. A band starts with 5 to 9 images between its ends, and has springs of 1 eV/Å² and the improved tangent. FIRE moves it to 0.3 eV/Å or for 25 steps, and then, with its top image climbing and looser limits for the others, to 0.04 eV/Å or for 80 steps. A band that passes a resting place is split there. A top image that hasn't settled is then moved on its own, by BFGS. A hop is given up if its ends relax to other places, if over 0.12 eV/Å is left on its top image, or if an atom jumps over 2.2 Å between images. In a larger cell BFGS relaxes each form and saddle to 0.01 eV/Å or for 110 steps, with a saddle kept from moving along its band. Any band still running 120 minutes into the search is stopped, and so is any relaxation at 180 minutes.", "Fixed settings of DFT's correction of a hop: it takes up to 10 quasi-Newton steps, which start from the potential's force constants and move no atom over 0.2 Å. They end once the next is predicted to change the energy by under 0.02 eV, or 0.06 after the last that is allowed, and that change is added. A saddle whose first forces reach 0.15 eV/Å (rms) is also tested by a step off it, if any step is left. HSE06 takes its own such steps after the semilocal functional's, from that one's geometry and force constants wherever it has settled the cell.", "The remaining notes are on the crystal's structure and ground state.", "The gap in r²SCAN is typically 20 to 30% too narrow, by our tests."], "caution": "Some of these results are doubtful; see the notes after them.", "values": {"barrier_eV": 1.44, "path_crosses_the_crystal": "along c", "hops_calculated_in_DFT": [{"between": "two Lu sites", "length_Å": 4.73, "direction": "along c", "saddle_above_the_lowest_form_eV": 1.44}], "neighbours_of_the_moving_ion": {"at_the_limiting_saddle": "7 O at 2.23 to 2.58 Å and 4 Si at 2.89 to 3.08 Å", "nearest_other_atom_there": "O at 2.90 Å", "nearest_O_there_had_they_not_moved": "1.88 to 2.79 Å", "nearest_O_when_it_is_on_its_lattice_site": "6 at 2.20 to 2.27 Å"}, "size_correction_in_the_barrier_eV": -0.2, "by_the_learned_potential_alone": {"barrier_eV": 1.35, "energies_along_the_limiting_hop_without_size_correction_eV": [0.0, 0.26, 1.28, 1.55, 1.55, 1.52, 1.55, 1.48, 1.22, 0.29, 0.0], "limiting_hop_bows_by_Å": 0.3}}, "structure": {"cell": {"a": 6.758, "b": 8.831, "c": 4.727, "beta": 102.09}, "sites": [["Lu", "4g", 0, 0.3076, 0], ["Si", "4i", 0.22, 0, 0.4113], ["O", "2c", 0, 0, 0.5], ["O", "4i", 0.3846, 0, 0.7153], ["O", "8j", 0.2362, 0.1515, 0.2197]], "relaxed_in": "r²SCAN", "starting_structure": "a measured one from the Crystallography Open Database"}, "ground_state": {"method": "r²SCAN", "program": "dft", "energy_above_hull_meV_per_atom": 0, "magnetic_order": "none"}, "notes_on_the_results": {"notes": ["The supercell has 55 atoms and repeats every 8.8 Å, with the crystal's lattice held. The vacancy is made by removing Lu³⁺, against a uniform background charge, so no polaron goes with it. A real vacancy may take a lower charge than that. The lattice is r²SCAN's, and HSE06's own could give another barrier. The potential has no notion of charge, so its own energies may be those of another charge.", "For comparison, r²SCAN by the DFT code puts the limiting saddle 1.48 eV above the same form of the vacancy, with the same correction for the cell's size, where HSE06 has 1.44.", "On the vacancy and the saddle as r²SCAN had relaxed them, HSE06 found forces of 0.12 and 0.13 eV/Å (rms), so small that the gain from relaxing was only estimated.", "HSE06's barrier was sought only for the easiest path. In the semilocal functional, the easiest path takes 1.48 eV, and joining hops into one network in all three directions takes 3.34 eV without a size correction, by a calculation that rests partly on structures which only the potential PET-OMat relaxed.", "In the supercell the potential has 1.55 eV for the saddle that limits its own easiest path, and on the same structures, with no atom moved, a second potential, PET-OMat, has 1.33 eV.", "The search follows a limited number of forms and hops, and can miss a lower path. Of 7 candidate hops, 5 were followed to a saddle."]}, "run_times": {"this_property": ["HSE06 single point, 3 runs: from 10 s (11 atoms, 24 k-points) to 23 s (54 atoms, 1 k-point, charged cell) on 16 vCPUs (AMD EPYC), summing to 51 s.", "r²SCAN single point, 10 runs: from 6 s (11 atoms, 24 k-points) to 14 s (54 atoms, 1 k-point, charged cell) on 4 vCPUs (AMD EPYC), summing to 1.8 min.", "The learned potential PET-MAD, relaxations and nudged elastic bands for a vacancy's hops (54 atoms, at least 5 paths, minima and saddles relaxed again with 274 atoms): 15 min on 16 vCPUs (AMD EPYC).", "The learned potential PET-MAD, finite-difference Hessian to precondition DFT's steps, 2 runs (54 atoms): 34 to 36 s each on 4 vCPUs (Intel Xeon).", "Together these used 4.5 vCPU-hours."]}}